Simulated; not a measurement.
{"formula": "La2SnS5", "space_group": "Pbam", "property": "surface energy and band edges", "of": {"face": "(2 2 1)", "termination": "LaS, with S at 0.11 Å beneath it as cut"}, "method": {"name": "r²SCAN on a slab", "program": "dft", "known_error": "In our r²SCAN tests on ten faces, ionisation energies were 0.8 eV too low on average and up to 1.7 (MgO and ZnO), and seven faces' affinities 0.4 eV off on average and up to 1.2; the surface energy is untested."}, "notes": ["The cut breaks 12.5 La–S (2.84 to 3.31 Å) and 4.2 Sn–S (2.55 to 2.63 Å) bonds per nm², for the two new faces together.", "The slab is bare and stoichiometric. A learned potential (PET-OMat) chose its cut and starting positions, from which r²SCAN relaxed it, with its middle held. A reconstruction may have been missed.", "The values leave out spin–orbit coupling."], "caution": "Some of these results are doubtful; see the notes after them.", "structure": {"cell": {"a": 7.978, "b": 11.352, "c": 4.024}, "sites": [["La", "4g", 0.0742, 0.3312, 0], ["Sn", "2b", 0, 0, 0.5], ["S", "2d", 0, 0.5, 0.5], ["S", "4g", 0.1867, 0.0697, 0], ["S", "4h", 0.1431, 0.7987, 0.5]], "relaxed_in": "r²SCAN", "starting_structure": "a calculated one from the Materials Project", "slab": {"atoms": 112, "thickness_A": 17.7, "surface_cell": {"a": 11.33, "b": 13.88, "gamma": 113.9}}}, "values": {"surface_energy_J_per_m2": 0.59, "ionisation_energy_eV": 4.61, "electron_affinity_eV": 4.4, "gap_at_face_eV": 0.2, "tensile_surface_stress_averaged_over_directions_N_per_m": 0.6, "outer_atoms_move_out_from_slab_middle_A": {"S": -0.17, "La": -0.24}}, "ground_state": {"method": "r²SCAN", "program": "dft", "energy_above_hull_meV_per_atom": 0, "magnetic_order": "none"}, "notes_on_the_results": {"notes": ["Relaxing forms new S–S bonds of 2.08 Å.", "It moves S atoms by up to 1.2 Å, so the values are of a face that has rearranged, and may no longer end as it was cut.", "A calculation of the band edges in HSE06 failed.", "The remaining notes are on the crystal's structure and ground state.", "In r²SCAN, a gap as narrow as this crystal's is often half the real one, or less."]}, "run_times": {"this_property": ["The learned potential PET-OMat, first guess at the structure, which DFT may not use (16 atoms): 8 s on 4 vCPUs (AMD EPYC).", "The learned potential PET-OMat, screening and relaxations of candidate slabs, 3 runs (at most 128 atoms): from 33 s (1 face) to 8.7 min (14 faces) on 16 vCPUs (AMD EPYC), summing to 10 min.", "r²SCAN relaxation in a fixed cell, 8 runs (cell with vacuum): from 22 s (32 atoms, 9 k-points, 7 steps) to 3.2 min (112 atoms, 4 k-points, 8 steps) on 16 vCPUs, summing to 8.5 min.", "r²SCAN single point, 9 runs: from 14 s (32 atoms, 48 k-points) to 96 s (112 atoms, 9 k-points, cell with vacuum) on 16 vCPUs (AMD EPYC), summing to 6.1 min.", "r²SCAN single point, 7 runs: from 21 s (16 atoms, 105 k-points) to 52 s (32 atoms, 8 k-points, cell with vacuum) on 4 vCPUs (AMD EPYC), summing to 3.8 min.", "r²SCAN single point with band energies, 4 runs (cell with vacuum): from 50 s (32 atoms, 28 k-points, bands at 26 k-points) to 3.5 min (112 atoms, 9 k-points, bands at 14 k-points) on 16 vCPUs (AMD EPYC), summing to 7.1 min.", "r²SCAN single point with band energies, 2 runs (16 atoms, bands at 1 k-point): 17 s (48 k-points) and 20 s (72 k-points) on 4 vCPUs (AMD EPYC).", "HSE06 single point with band energies, 2 runs (16 atoms, 48 k-points): 30 s (bands at 1 k-point) and 40 s (bands at 4 k-points) on 32 vCPUs (AMD EPYC).", "HSE06 single point, 3 runs (cell with vacuum): from 4.3 min (16 atoms, 12 k-points) to 21 min (32 atoms, 8 k-points) on 16 vCPUs (AMD EPYC), summing to 39 min.", "HSE06 single point, out of memory (80 atoms, 4 k-points, cell with vacuum): 57 s on 16 vCPUs (AMD EPYC).", "Together these used 20 vCPU-hours.", "These runs were for 4 cuts of its faces together."]}}